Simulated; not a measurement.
{"formula": "Cs2MgGeTe4", "space_group": "I-42m", "property": "spin–orbit splittings at the band edges", "method": {"name": "r²SCAN with spin–orbit coupling", "program": "dft", "known_error": "In our tests on 11 semiconductors with no atom heavier than tellurium, r²SCAN's split-off energies were typically 5% under the measured ones (in Carrier and Wei, arXiv:cond-mat/0403409), while its gaps are usually too narrow, and its spin splittings have had only one test against measurement (Sakano et al., arXiv:1205.3005)."}, "notes": ["The bands, and so the gap, were made self-consistent with spin–orbit coupling, with no atom moved.", "Coordinates of k are in the reciprocal axes of the conventional cell.", "The remaining notes are on the crystal's structure and ground state.", "Without spin–orbit coupling, a narrow gap in r²SCAN+rVV10 of a compound of Sb, Te, Hg or Tl can be too wide as well as too narrow.", "With spin–orbit coupling a gap in r²SCAN+rVV10 is usually too narrow, so it needn't be nearer the real one than the gap without."], "values": {"r²SCAN_gap_without_the_coupling_eV": 1.19, "r²SCAN_gap_with_the_coupling_eV": 0.94, "valence_top_at": "Γ", "conduction_bottom_at": "zone-boundary point k = (1, 0, 0)", "valence_spin_splitting_meV": 0, "valence_spin_splitting_coefficient_α_eV_Å": "under 0.05", "conduction_spin_splitting_meV": 0, "conduction_spin_splitting_coefficient_α_eV_Å": 0.07}, "structure": {"cell": {"a": 9.08, "c": 7.295}, "sites": [["Cs", "4c", 0, 0.5, 0], ["Mg", "2a", 0, 0, 0], ["Ge", "2b", 0, 0, 0.5], ["Te", "8i", 0.1576, 0.1576, 0.2725]], "relaxed_in": "r²SCAN+rVV10", "starting_structure": "a calculated one from the Alexandria database"}, "ground_state": {"method": "r²SCAN+rVV10", "program": "dft", "energy_above_hull_meV_per_atom": 4, "magnetic_order": "none"}, "notes_on_the_results": {"notes": ["Without the coupling, neither edge is a threefold level that lies clear of the other bands, so no split-off energy is given.", "Spins at the valence edge: the band's two branches lie within 1 meV of each other. Near Γ they have no splitting that is linear in k, or one with a coefficient under 0.05 eV Å. The fit gives about 0.035, which is too small to be resolved here.", "Spins at the conduction edge: the band's two branches lie within 1 meV of each other. Near the zone-boundary point k = (1, 0, 0) they part by 2αk, with a linear coefficient α of 0.07 eV Å across [0 0 1] and next to nothing along it. The spins turn the opposite way to k as k goes round the point, in Dresselhaus's pattern. Their component along any one axis makes up at most 50% of their squared length, with each direction of k weighted by its splitting squared. Rashba's pattern makes up 0% of the spins' squared length, with the same weights."]}, "run_times": {"this_property": ["r²SCAN single point, 2 runs (8 atoms): 4 s (32 k-points) and 19 s (5×5×5 k-mesh) on 4 vCPUs.", "r²SCAN single point with band energies, 2 runs (8 atoms, 32 k-points): 16 s (bands at 6 k-points) and 29 s (bands at 37 k-points) on 4 vCPUs (Intel Xeon).", "r²SCAN+SOC single point with band energies (8 atoms, 32 k-points, with a search for the band edges over many further k-points): 39 s on 16 vCPUs (Intel Xeon).", "Together these used 15 vCPU-minutes."]}}